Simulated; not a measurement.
{"defect": "a dangling bond on N, backed by two Si", "passivant": "H", "place": "4.4 Å into the amorphous Si₃N₄ from interface 1, Si(001) under Si₃N₄", "stack": "Si₃N₄ on Si(001)", "series": ["one dangling bond's passivants (at H130, a dangling bond on N, backed by two Si) in a stack of Si₃N₄ on Si(001), by the passivant", "H on the dangling bonds in a stack of Si₃N₄ on Si(001)"], "model": "The clean cell has 253 atoms and is 11.5 × 11.5 Å in the plane. It repeats 19 Å of Si and 10 Å of amorphous Si₃N₄, with no vacuum. In the plane the Si has r²SCAN's lattice constant (a = 5.444 Å). The film is one small network of about 2.9 g/cm³, which stands in for the glass. 12% of its atoms are H, which its band edges and permittivity leave out. The channel's atoms with one, two and three bonds to N number 1, 6 and 2 at interface 1, and 2, 5 and 3 at interface 2. The cell has one twofold N atom and one fourfold N atom. The cell is one of 48 networks that were annealed by switching bonds under a model of springs, with 18 H atoms on chosen sorts of site. The learned potential PET-MAD relaxed the lowest, and r²SCAN chose among eight for a low energy, a clean gap, a small field in the channel and a usual density. The cell was aged until 47 anneals and pushes with PET-MAD proposed nothing that r²SCAN put 0.01 eV lower. r²SCAN then relaxed its atoms and its period. A real interface has many local structures, and this is only one.", "method": "Plane-wave PAW DFT in our DFT code, with waves that fade out about a cutoff of 510 eV and end at 561, the one k-point (¼, ¼, ¼) and 0.01 eV of Gaussian smearing. The meta-GGA r²SCAN and the screened hybrid HSE06 each relaxed all the atoms, at a fixed lattice. The learned potential PET-MAD, which knows no charge, relaxed 11 starts of the bare defect and 14 with the passivant, and proposed their forms. Rough neutral single points, and then the relaxed states' orbitals, suggested which charges could be stable with the Fermi level between about -1.4 and 2.7 eV on HSE06's scale below. No charge past ±4 was tried, nor past ±2 in a cell that differs from the clean one only by an O atom or an added H. r²SCAN relaxed the likeliest forms, and any that were built by rule, with the charge +1, 0 or −1 when bare and 0 with the passivant. In each charge that the passivated one held, it also relaxed any new form among the lowest two that another learned potential found from those forms and 32 or more distortions. HSE06 relaxed the lowest of them, and further starts. Each charge's lowest state was then solved again with a free spin and a search for lower electronic states. A charge counts only if it stays at the defect, and its periodic images are removed by this study's own solution of Komsa and Pasquarello's model for layered dielectrics. The single points are only of the charges that HSE06 holds. So small a cell can't show a shallow level. A layer's band edges are calculated apart, in the same functional on a k-mesh, and lined up by the potential at its inner atoms. They are the bulk material's, and lack a thin layer's confinement, though a monolayer's are those of the lone sheet. A crystal's have r²SCAN's shift from spin–orbit coupling, which nothing else has, and a glass's lie in the tails of its bands. No energy has vibrations or temperature.", "known_errors": "Against 10 measured activation energies of H₂'s reaction with dangling bonds and of the H's loss, with zero-point terms, HSE06 was 0.35 eV off on average (16% of their size). That missed our marks, but beat predicting no change between like cases. The others' mean misses were: HISS 0.36 eV (17%), r²SCAN 0.39 eV (18%). At the Si and Ge of a channel, its barriers counted from H₂ in the gas were on average 0.33 eV too low (21%), and its energies to free an H atom 0.48 eV too high (18%). Some of the measured barriers count from H₂ dissolved in the oxide, which could move that first error by 0.1 eV (6%) either way. Those are all in Si, SiGe, SiC or SiO₂, and no other material's, passivant's or step's energy was checked. r²SCAN's anharmonic X–H stretches were on average 2.6% from 12 measured ones, some of them on free surfaces. That failed our check, as it did no better between like cases than predicting no change. Against 10 measured levels of dangling bonds at Si and SiC under SiO₂, HSE06 was 0.58 eV off on average (28% of the gap). That failed our check, as it did no better between like cases than predicting no change. On Si its +1/0 levels were on average 0.31 eV too low (28%), and its 0/−1 levels 0.13 eV too high (12%). On SiC those of a C adatom over a second-layer C, which may not be the measured centre, were 2.01 eV too high (62%). Against 46 measured levels of main-group defects in bulk crystals, placed in the middle of such stacks' channels, HSE06 gave a value for 43, and was 0.13 eV off on average (7% of the gap). That missed our marks, but beat predicting no change between like cases. Against 24 measured levels of transition metals placed likewise, HSE06 was 0.18 eV off on average (13% of the gap). That passed our check. Against 9 measured levels in insulators, which are less surely assigned, HSE06 gave a value for 7, and was 0.54 eV off on average (8% of the insulator's calculated gap), mostly too low. That missed our marks, but beat predicting no change between like cases. Against 36 measured valence offsets at insulators, HSE06 was 0.73 eV off on average (36% of their size), mostly too low. That missed our marks, but beat predicting no change between like cases. HSE06's isotropic hyperfine couplings were a median of 22% from 9 measured ones. That missed our marks, but beat predicting no change between like cases. This stack's HSE06 barrier for holes from Si into amorphous Si₃N₄, as a mean over its interfaces, is 0.43 eV (23%) under the median of 5 laboratories' measurements. This stack's HSE06 barrier for electrons from the valence edge of Si into amorphous Si₃N₄, as a mean over its interfaces, is 0.20 eV (6%) under one laboratory's measurement. At the nitride's K centre (a dangling bond on Si with three N behind it), HSE06 had the neutral's spin on that Si, as measured, at 6 of 6 sites, and the measured negative U at 2 of 6 sites (with no value at 1). The mean of its two levels was 1.22 eV too low (27% of the gap). This is no independent check. A 4×4 k-mesh moved r²SCAN's formation energies of seven defects by up to 0.03 eV (about 1%) in a stack on Si that is 12 Å wide, and a Si vacancy's by 0.18 eV (about 5%) in one of 11 Å. The search for forms had one round unless the method says two, and it can miss a lower one, above all in a glass. After one round, a harder search put some charge over 0.1 eV lower in r²SCAN in 18 of 70 random defects, by 0.55 eV on average (19% of those formation energies) and up to 1.3. After two, a third round did so in 8 of 50 others, by 0.47 eV on average (23% of those formation energies) and up to 1.0. A state with fewer than two unpaired electrons had our DFT code's light search for lower electronic states, and its standard one lowered none of 180 such states. In 139 defects, VASP's r²SCAN levels on the same structures differed by 0.02 eV on average (0.8% of the first layer's HSE06 gap). In 73 cases drawn at random, a wider search from another seed found a passivated form over 0.1 eV lower in r²SCAN for 21, by up to 3.44 eV (74% of its binding energy). In 69 cases, VASP's r²SCAN binding energy on the same structures differed by 0.03 eV on average (0.5%).", "notes": ["The passivated site is the clean stack's own, which was built round this H.", "In each charge the search preferred forms in which the passivant stays as a cap on that atom. One with other bonds can be lower.", "The lone interstitial: In HSE06's charge +1 it brings the new bonds N139–Si178 and N215–H254.", "Bare: The defect may have further levels in its own layer's wider gap, since a charge whose orbital lies in the bands of Si can't be kept on it here.", "Bare: A level within about 1 eV of an edge of amorphous Si₃N₄ may be that of a carrier which the glass traps by itself, beside the defect.", "Bare: At a level outside the gap of Si, one of the two charges would in time give its carrier to those bands. It stays at the defect here, since this thin cell's gap is wider or its own atoms hold it.", "With the passivant: No other charge was run, as no form had an orbital at the defect that could take one in that range. This cell can't show a shallow level.", "With the passivant: The defect may have further levels in its own layer's wider gap, since a charge whose orbital lies in the bands of Si can't be kept on it here."], "conventions": "Edges, levels and orbitals count from each functional's own valence edge of Si, where that layer comes nearest to the bare defect, though a lone interstitial inside that layer counts from the edge at its own place. A built-in field makes that edge vary with depth, which moves any energy that changes the charge. A binding energy is what it takes to remove the passivant, and a reaction energy is negative where passivation gives energy off. An energy at an edge or at mid-gap has the Fermi level there in Si, and each defect in its lowest held charge. Atoms keep their numbers in the clean stack, added ones follow those, and z runs across the layers. Each near atom is at its periodic image nearest the defect, so a bond may cross the cell's edge. An IAO charge is an atom's charge in our DFT code's intrinsic atomic orbitals.", "band_edges_eV": {"HSE06": {"Si": {"valence": 0.0, "conduction": 1.13}, "amorphous Si₃N₄": {"valence": -1.41, "conduction": 3.03}}, "HISS": {"Si": {"valence": 0.0, "conduction": 1.41}, "amorphous Si₃N₄": {"valence": -1.69, "conduction": 3.59}}, "TASK": {"Si": {"valence": 0.0, "conduction": 1.0}, "amorphous Si₃N₄": {"valence": -1.31, "conduction": 3.2}}, "r²SCAN": {"Si": {"valence": 0.0, "conduction": 0.76}, "amorphous Si₃N₄": {"valence": -1.07, "conduction": 2.48}}, "G₀W₀ from HSE06, in the bulk crystal, on HSE06's scale, with no like correction to the defect's levels": {"known_error": "G₀W₀'s edges aren't shown to be better than the hybrids'. It has no vertex terms or vibrations, its gap of Si is 1.41 eV, or 26% over the 1.12 measured at room temperature, and a start from r²SCAN made seven crystals' gaps 6 to 15% narrower.", "Si": {"valence": -0.55, "conduction": 0.86}}}, "binding_energy_eV": {"against a free H atom": {"with both in charge 0": {"HSE06": 4.61, "HISS": 4.72}, "at the valence edge": {"HSE06": 4.52, "HISS": 4.72, "r²SCAN": 4.22}, "at mid-gap": {"HSE06": 3.95, "HISS": 4.12, "r²SCAN": 3.84}, "at the conduction edge": {"HSE06": 3.39, "HISS": 3.42, "r²SCAN": 3.46}}, "against interstitial H, as found at one place 4.3 Å into the amorphous Si₃N₄": {"at the valence edge, where HSE06 gives that the charge +1": {"HSE06": 1.63, "r²SCAN": 1.61}, "at mid-gap, where HSE06 gives that the charge +1": {"HSE06": 1.63, "r²SCAN": 1.61}, "at the conduction edge, where HSE06 gives that the charge +1": {"HSE06": 1.63, "r²SCAN": 1.61}}}, "reaction_energy_at_mid-gap_eV": {"exchanging atoms with H₂ molecules": {"HSE06": -1.69, "HISS": -1.86, "r²SCAN": -1.5}}, "effect on the gap of Si": {"bare, it has the charge −1 across the gap, as a fixed charge or an ionised acceptor; with the passivant, it is neutral across the gap": ["HSE06", "r²SCAN"], "bare, it has a deep level in the gap; with the passivant, it is neutral across the gap": ["HISS"]}, "lowest_held_charges_as_the_Fermi_level_rises_through_that_gap": {"bare": {"HSE06": ["−1"], "HISS": ["0", "−1"], "TASK": ["−1"], "r²SCAN": ["−1"]}, "passivated": {"HSE06": ["0"], "HISS": ["0"], "r²SCAN": ["0"]}}, "charge_transition_levels_eV": {"bare": {"+1/0": {"HSE06": -1.19, "HISS": -1.14, "TASK": -1.86}, "0/−1": {"HSE06": -0.1, "HISS": 0.1, "TASK": -0.54}}, "passivated": "No deep level was found."}, "agreement_of_the_functionals": {"spread_of_the_binding_energy_at_mid-gap": "0.28 eV, or 7% of HSE06's binding energy", "all_give_the_reaction_with_the_elements_one_sign": true, "all_give_one_effect_on_the_gap": false}, "bare_at_mid-gap_in_HSE06": [{"charge": "−1", "net_spin_moment_mu_B": 0, "atoms": [{"atom": "N129", "bonds_angstrom": {"Si156": 1.631, "Si164": 1.632}, "bond_angles_degrees": [115.9], "iao_charge": -1.19, "iao_charge_in_the_clean_stack": -1.05}], "largest_move_of_a_host_atom_angstrom": {"within 5 Å": 0.2, "beyond": 0.12}, "localised_orbitals": [{"eV": -0.65, "spin": "both", "filling": 1.0, "share_on_the_near_atoms": 0.34, "largest_shares": {"N129": 0.2, "N216": 0.06}}], "included_correction_for_periodic_images_eV": 0.11}], "passivated_in_HSE06": [{"charge": "0", "net_spin_moment_mu_B": 0, "atoms": [{"atom": "N129", "bonds_angstrom": {"H130": 1.012, "Si164": 1.685, "Si156": 1.699}, "bond_angles_degrees": [108.0, 116.9, 119.0], "iao_charge": -1.05, "iao_charge_in_the_clean_stack": -1.05}, {"atom": "H130", "bonds_angstrom": {"N129": 1.012}, "iao_charge": 0.32, "iao_charge_in_the_clean_stack": 0.32}], "distances_across_the_defect_angstrom": {"N129–H130": 1.01}, "largest_move_of_a_host_atom_angstrom": {"within 5 Å": 0.0, "beyond": 0.0}, "included_correction_for_periodic_images_eV": 0.0, "near_atoms_angstrom": {"H130": [0.14, 0.39, -0.28], "N129": [-0.14, -0.39, 0.28], "Si156": [1.2, -0.92, 1.17], "Si164": [-1.64, -0.26, 1.06], "N204": [2.51, -0.27, 0.35], "N233": [-2.48, 1.19, 0.46], "N228": [1.73, 0.38, -2.22], "N209": [-2.15, -0.59, -1.78], "N207": [1.49, 0.1, 2.56], "N216": [-2.17, -1.93, 0.65], "Si182": [2.67, -0.63, -1.24], "Si153": [-1.86, -2.2, -1.08], "N252": [-1.36, 0.05, 2.78], "N137": [1.46, -2.56, 1.34], "H140": [-0.43, 3.23, 0.04], "Si165": [2.76, 0.91, 1.55], "N139": [-0.57, 3.18, 1.05], "N235": [2.19, 2.5, 1.04], "H138": [0.7, -3.07, 1.78]}}], "hydrogen's_vibrations_in_r²SCAN": {"charge": "0", "stretches_with_only_that_bond's_atoms_moving_per_cm": [{"bond": "N129–H130", "length_angstrom": 1.014, "with_H": {"harmonic": 3513, "anharmonic_fundamental": 3363}, "with_D": {"harmonic": 2567, "anharmonic_fundamental": 2486}}], "harmonic_modes_of_its_H_with_all_other_atoms_held_per_cm": [487, 1098, 3399], "their_zero_point_energy_eV": {"H": 0.309, "D": 0.219}}, "run_times": ["r²SCAN relaxation in our DFT code, 38 runs (252 to 254 atoms): 48 to 1,319 s each on 16 vCPUs (AMD EPYC, AMD EPYC 9755, Intel Xeon).", "search of the defect's forms with the learned potential PET-MAD, 4 runs (252 to 254 atoms): 182 to 314 s each on 16 vCPUs (AMD EPYC).", "r²SCAN single point with a search for lower states in our DFT code, 7 runs (252 to 254 atoms): 81 to 457 s each on 16 vCPUs (AMD EPYC, Intel Xeon, Intel Xeon 6975P-C).", "r²SCAN rough single points on the proposed forms in our DFT code, 8 runs (252 to 254 atoms): 54 to 171 s each on 16 vCPUs (AMD EPYC, Intel Xeon).", "HSE06 relaxation in our DFT code, 10 runs (252 to 254 atoms): 264 to 1,405 s each on 16 vCPUs (AMD EPYC, Intel Xeon, Intel Xeon 6975P-C).", "HSE06 single point with a search for lower states in our DFT code, 8 runs (252 to 254 atoms): 389 to 1,134 s each on 32 vCPUs (AMD EPYC, AMD EPYC 9755, Intel Xeon).", "HISS single point with a search for lower states in our DFT code, 5 runs (252 to 253 atoms): 376 to 1,166 s each on 32 vCPUs (AMD EPYC, AMD EPYC 9755, Intel Xeon).", "TASK single point with a search for lower states in our DFT code, 4 runs (252 to 253 atoms): 80 to 281 s each on 16 vCPUs (AMD EPYC, Intel Xeon).", "relaxations with a learned potential, and not DFT, 7 runs (253 to 254 atoms): 4 to 14 s each on one shared H100.", "r²SCAN displacements of hydrogen in our DFT code (253 atoms): 262 s on 16 vCPUs (AMD EPYC)."]}